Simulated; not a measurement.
{"formula": "C11H13N5", "space_group": "C2/c", "property": "spin–orbit splittings at the band edges", "method": {"name": "r²SCAN with spin–orbit coupling", "program": "dft", "known_error": "In our tests on 11 semiconductors with no atom heavier than tellurium, r²SCAN's split-off energies were typically 5% under the measured ones (in Carrier and Wei, arXiv:cond-mat/0403409), while its gaps are usually too narrow, and its spin splittings have had only one test against measurement (Sakano et al., arXiv:1205.3005)."}, "notes": ["The bands, and so the gap, were made self-consistent with spin–orbit coupling, with no atom moved.", "The crystal has an inversion, which with time reversal keeps every level twofold, so no band's spins are split.", "Coordinates of k are in the reciprocal axes of the conventional cell.", "The remaining notes are on the crystal's structure and ground state.", "In a crystal of molecules, the gap in r²SCAN+rVV10 was typically 35 to 45% narrower than by G₀W₀ in our tests."], "values": {"r²SCAN_gap_without_the_coupling_eV": 2.56, "r²SCAN_gap_with_the_coupling_eV": 2.56, "valence_top_at": "zone-boundary point k = (1, 0, 0)", "conduction_bottom_at": "zone-boundary point k = (1, 0, 0)", "valence_spin_splitting_meV": 0, "valence_spin_splitting_coefficient_α_eV_Å": 0, "conduction_spin_splitting_meV": 0, "conduction_spin_splitting_coefficient_α_eV_Å": 0}, "structure": {"cell": {"a": 7.434, "b": 6.608, "c": 19.002, "beta": 98.48}, "sites": [["C", "4e", 0, 0.0375, 0.25], ["C", "8f", 0.0728, 0.2807, 0.7011], ["C", "8f", 0.0826, 0.07, 0.701], ["C", "8f", 0.1424, 0.3952, 0.6442], ["C", "8f", 0.1632, 0.3468, 0.0664], ["C", "8f", 0.2096, 0.0249, 0.4451], ["H", "4e", 0, 0.2016, 0.25], ["H", "8f", 0.0275, 0.354, 0.3601], ["H", "8f", 0.0494, 0.331, 0.0229], ["H", "8f", 0.0666, 0.02, 0.9317], ["H", "8f", 0.1514, -0.0058, 0.6622], ["H", "8f", 0.2348, 0.2019, 0.0726], ["H", "8f", 0.2278, 0.0803, 0.4999], ["N", "4e", 0, 0.6136, 0.25], ["N", "8f", 0.098, 0.4061, 0.1324], ["N", "8f", 0.2492, 0.3149, 0.6038]], "relaxed_in": "r²SCAN+rVV10", "starting_structure": "a measured one from the Crystallography Open Database"}, "ground_state": {"method": "r²SCAN+rVV10", "program": "dft", "energy_above_hull_meV_per_atom": 185, "magnetic_order": "none"}, "notes_on_the_results": {"notes": ["Without the coupling, neither edge is a threefold level that lies clear of the other bands, so no split-off energy is given.", "The remaining notes are on the crystal's structure and ground state.", "Its volume ends 5% smaller than in the measured structure from which it began. The calculation leaves out thermal and zero-point expansion."]}, "run_times": {"this_property": ["r²SCAN single point, 2 runs (58 atoms): 3 s (24 k-points) and 7 s (100 k-points) on 16 vCPUs (AMD EPYC).", "r²SCAN single point with band energies, 2 runs (58 atoms, 24 k-points): 4 s (bands at 10 k-points) and 21 s (bands at 54 k-points) on 16 vCPUs.", "r²SCAN+SOC single point with band energies (58 atoms, 24 k-points, with a search for the band edges over many further k-points): 12 s on 16 vCPUs (AMD EPYC).", "Together these used 13 vCPU-minutes."]}}